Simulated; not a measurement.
{"film": "amorphous Al₂SiO₅", "gas": "H₂O", "bond": "Al–O", "reaction": "Al–O + H₂O → Al–OH + H–O", "method": "Plane-wave PAW DFT in VASP 6.6.1, at Γ, in fixed periodic cells with one molecule and no spin. The learned potential PET-MAD, with D3(BJ), proposed paths from each bond's roomiest sides, chose the bonds that DFT repeats, and chose the optimiser's steps. r²SCAN+rVV10 converged every minimum and saddle on its own forces at 400 eV, and relaxed down both sides of each saddle. Vibrations, and the energies that an outcome or a doubt quotes, are also at those settings. The other energies are single points at those structures, at 600 eV and with harder PAW datasets for most non-metals, in r²SCAN+rVV10, r²SCAN, rev-vdW-DF2 and PBE0-D3(BJ), of which the last three may prefer other structures. The top and the products were also tried as a triplet and with opposed spins, in r²SCAN+rVV10.", "cells": "The film is modelled by 6 periodic cells, with no surface, which were chosen from 8 for a low energy, a wide gap and few dangling bonds. First the learned potential PET-MAD-S 1.6 quenched them from the melt at a median of about 70 K/ps, with springs to keep hot anions from pairing. r²SCAN, in an earlier build of our DFT code, then aged each by keeping whichever of over 100 local disturbances lowered it, and r²SCAN+rVV10 relaxed it to zero stress. This record uses 3 of them, with their atoms relaxed again in VASP.", "atoms_in_a_cell": {"Al": 28, "O": 70, "Si": 14}, "check_against_measurements": "These reactions missed our check against the literature, which is thin, and covers only H₂O and H₂ at Si–O, Ge–O, Si–Si and Si–N. With zero-point energies, r²SCAN+rVV10's lowest energies of reaction were 0.5 to 1.6 eV under four measured enthalpies, in silica, a sodium silicate and amorphous silicon, with one sign right. That mean error of 1.1 eV, or 530% of their size, misses both our first mark of 35% and the looser 0.3 eV that replaced it. Looking afterwards, we found each measured value between our lowest and typical ones, so these quickly made cells' most strained bonds are probably weaker than those that such measurements see. Only two of three measured orders were right, as H₂ came out harder to free from silicon than from its nitride. Two barriers met their mark of 25% on average, which says little: H₂'s release from silicon was 36% too high, and SiO₂'s typical barrier for H₂O matched a value that a model only extrapolates from the growth of cracks.", "known_errors": "In 14 such reactions of small molecules, all four functionals put the top too low against CCSD(T), by 0.16 to 0.23 eV on average (12 to 18%). So their agreement doesn't bound the error, and a rate may be 10³ to 10⁴ times too high at 25 °C, though tunnelling would raise the true one. Their energies of reaction were 0.03 to 0.05 eV off (4 to 8%). At 26 bonds in films, none of them a sulphide or selenide, our second DFT code agreed in r²SCAN+rVV10 to about 0.01 eV (1 to 2%). So did a 2×2×2 mesh, but for In₂O₃ and silicon's Si–Si, where it was 0.05 to 0.08 eV higher (3 to 13%). The search can miss the molecule's lowest pose near a bond, which leaves a barrier too low. The rest is by the learned potential. In a cell twice as wide, tops moved by 0.05 eV on average (3%) and products by 0.08 eV (13%), mostly down. The choice of random bonds leaves a typical value unsure by about 0.2 eV (11% of a top, and 27% of an energy of reaction), and a lowest value depends on these cells' few most strained bonds. The search is less sure in a film with a metal. In three of six such cases, twice the effort found a top or products 0.3 to 0.4 eV lower (about half the lowest values' mean size). It moved medians by up to 0.4 eV (45% of their mean size) for H₂O, and by up to 1.9 eV (160%) for HBr in Al₂O₃, so a large molecule's typical values in a dense film mean little.", "definitions": "The molecule H–Y splits across one of the film's bonds M–X, to give M–Y and X–H. Here M is Al, X is O, and Y is the molecule's O. At a metal, Y usually ends among several cations, of which M is only one and needn't be the nearest, so a film's different bonds can give much the same products. Energies over the free gas include the strain of making room in a cell of fixed volume, which a surface would spare, and which can outweigh the bonds' own energies in a dense film or for a large molecule. The molecule reacts alone, inside the film. A second molecule, a surface, a charge or a radical can lower the barrier greatly. Other reactions, as where H goes to an atom that isn't bonded to M, weren't searched, and may be easier or end lower. These products too may lie lower once they have moved further apart. The top is the path's highest saddle, and the barrier counts from the lowest minimum found before it, which is usually the intact molecule near the bond or bound to M. Its way through the film to that minimum isn't included, and may be the slower step. The potential also proposed other forms of the molecule and of the products near the path's two ends, and the ways between those and the path weren't followed. The energy of reaction is that of the products' lowest form found. Where the film relaxed lower once the gas was taken away, energies count from that. Rates are for one bond, by harmonic transition-state theory, with no tunnelling or back reaction. Only the molecule, M, X and X's own H vibrate, none more softly than 60 cm⁻¹. A prefactor goes with the barrier as given, and so holds the zero-point term. The rate at 1 bar is the rate once there times the chance that a molecule is there, in equilibrium with an ideal gas, and free energies have each gas at 1 bar. The film needn't last at these temperatures.", "search": "The cells have 378 such bonds. The potential searched 24 at random, and 24 more whose tops or products were their cell's lowest in a quicker look at the rest. At the random ones it found a saddle at 21, products that didn't last at 2 and other bonds reacting too or instead at 1. Those counts aren't DFT's.", "summary_eV": {"the lowest top over the free gas": {"r²SCAN+rVV10": -1.19, "r²SCAN": -0.99, "rev-vdW-DF2": -0.96, "PBE0-D3(BJ)": -1.13, "note": "The path's own end is only 0.01 eV under its top, so the way on to the products' lowest form may pass higher."}, "the barrier at the bond with the lowest top": {"r²SCAN+rVV10": 0.55, "r²SCAN": 0.53, "rev-vdW-DF2": 0.64, "PBE0-D3(BJ)": 0.5, "note": "The path's own end is only 0.01 eV under its top, so the way on to the products' lowest form may pass higher."}, "the lowest energy of reaction": {"r²SCAN+rVV10": -1.88, "r²SCAN": -1.63, "rev-vdW-DF2": -1.64, "PBE0-D3(BJ)": -1.74, "note": "M and X stay bonded."}, "a typical top over the free gas": {"r²SCAN+rVV10": 1.63, "r²SCAN": 1.88, "rev-vdW-DF2": 1.78, "PBE0-D3(BJ)": 1.73, "note": "It's over 3 bonds. M and X stay bonded at 2 of them."}, "a typical barrier": {"note": "None is given at a metal, where it would mostly measure dragging a bound molecule from another cation to a crowded bond."}, "a typical energy of reaction": {"r²SCAN+rVV10": 0.44, "r²SCAN": 0.7, "rev-vdW-DF2": 0.59, "PBE0-D3(BJ)": 0.54, "note": "It's over 3 bonds. M and X stay bonded at 2 of them."}}, "methods_agree_on": {"the sign of the lowest energy of reaction": true, "the sign of a typical energy of reaction": true, "the order of the bonds' tops": false, "the order of their energies of reaction": true}, "bonds": [{"cell": 2, "atoms_M_and_X": [9, 37], "chosen_for": "being typical", "outcome": "The path has one saddle. The barrier counts from another minimum of the molecule's, which lies 0.80 eV under the path's start. M and X stay bonded in the products.", "over_the_free_gas_and_the_bare_film_eV": {"before the top": {"r²SCAN+rVV10": 0.67, "r²SCAN": 0.91, "rev-vdW-DF2": 0.87, "PBE0-D3(BJ)": 0.76}, "top": {"r²SCAN+rVV10": 1.64, "r²SCAN": 1.89, "rev-vdW-DF2": 1.82, "PBE0-D3(BJ)": 1.73}, "products": {"r²SCAN+rVV10": 0.8, "r²SCAN": 1.05, "rev-vdW-DF2": 0.9, "PBE0-D3(BJ)": 0.89}}, "barrier_eV": {"r²SCAN+rVV10": 0.98, "r²SCAN": 0.98, "rev-vdW-DF2": 0.94, "PBE0-D3(BJ)": 0.98}, "r²SCAN+rVV10": {"zero-point_energies_to_add_eV": {"before the top": 0.14, "top": 0.05, "products": 0.14}, "top's_imaginary_wavenumber_with_the_rest_of_the_film_held_per_cm": 337, "bare_film": {"M's_neighbours_Å": "O 1.73, O 1.75, O 1.79, O 1.80", "X's_neighbours_Å": "Al 1.80, Al 1.83, Al 1.86", "angles_at_X_from_M_degrees": [123, 127], "distances_Å": {"M–X": 1.8}, "Bader_charges": {"M": 2.5, "X": -1.66}, "gap_at_Γ_eV": {"r²SCAN+rVV10": 4.51, "PBE0-D3(BJ)": 6.47}}, "before the top": {"distances_Å": {"M–X": 1.77, "M–Y": 2.16, "Y–H": 1.09, "X–H": 3.27}, "Bader_charges": {"M": 2.51, "X": -1.66, "Y": -1.42, "H": 0.64}, "Y's_neighbours_Å": "H 0.98, H 1.09, Al 1.91, Al 2.16", "other_bonds_changed": {"made": {"Al–O(Y)": 1}}, "gap_at_Γ_eV": {"r²SCAN+rVV10": 4.6, "PBE0-D3(BJ)": 6.56}}, "top": {"distances_Å": {"M–X": 1.98, "M–Y": 2.14, "Y–H": 1.33, "X–H": 1.08}, "Bader_charges": {"M": 2.52, "X": -1.59, "Y": -1.43, "H": 0.65}, "other_bonds_changed": {"made": {"Al–O(Y)": 1}}, "gap_at_Γ_eV": {"r²SCAN+rVV10": 4.54, "PBE0-D3(BJ)": 6.5}}, "products": {"distances_Å": {"M–X": 1.99, "M–Y": 1.89, "Y–H": 2.57, "X–H": 1.01}, "Bader_charges": {"M": 2.52, "X": -1.56, "Y": -1.51, "H": 0.66}, "Y's_neighbours_Å": "H 0.98, Al 1.89, Al 1.92, Al 2.39", "other_bonds_changed": {"made": {"Al–O(Y)": 1}}, "gap_at_Γ_eV": {"r²SCAN+rVV10": 4.51, "PBE0-D3(BJ)": 6.47}}, "atoms_about_M_at_the_top_Å": "Al(M) 0.00 0.00 0.00; O -1.37 -1.00 -0.31; O 0.76 1.52 -0.42; O 0.06 0.20 1.79; O(X) 1.45 -1.35 0.08; H(H) 1.47 -0.97 -0.93; O(Y) 0.68 -0.61 -1.93; H -0.02 -1.25 -2.18; Si 2.28 1.78 0.00; O -0.84 1.27 -2.66; O 3.29 0.75 -0.66; Al 2.52 -1.83 1.50; Al 1.35 -3.15 -0.68; O -0.45 -3.43 -0.90; Al 0.74 1.88 -3.14; Si -1.78 0.17 -3.34; Al 1.92 -1.01 -3.26; O 2.18 0.80 -3.20; O 1.82 -2.65 -2.46; O -1.01 -1.21 -3.73; O 1.95 -3.44 1.04; O 4.16 -1.72 1.21", "rates": {"25 °C": {"log10_prefactor_per_s": 14.2, "log10_rate_once_there_per_s": -2.3, "log10_rate_at_1_bar_per_s": -23.8, "its_range_over_the_methods": [-28.0, -23.8], "free_energy_of_reaction_eV": 1.4}, "400 °C": {"log10_prefactor_per_s": 13.8, "log10_rate_once_there_per_s": 6.5, "log10_rate_at_1_bar_per_s": -8.2, "its_range_over_the_methods": [-10.0, -8.2], "free_energy_of_reaction_eV": 2.07}, "900 °C": {"log10_prefactor_per_s": 13.7, "log10_rate_once_there_per_s": 9.5, "log10_rate_at_1_bar_per_s": -2.8, "its_range_over_the_methods": [-3.8, -2.8], "free_energy_of_reaction_eV": 2.93}}}}, {"cell": 2, "atoms_M_and_X": [17, 77], "chosen_for": "being typical", "outcome": "The path has 2 saddles. The molecule rests on another atom than M, and the barrier includes its move from there, where it may split more easily. The products' lowest form is 0.38 eV under the path's own end.", "over_the_free_gas_and_the_bare_film_eV": {"before the top": {"r²SCAN+rVV10": -0.51, "r²SCAN": -0.27, "rev-vdW-DF2": -0.26, "PBE0-D3(BJ)": -0.42}, "top": {"r²SCAN+rVV10": 1.66, "r²SCAN": 1.92, "rev-vdW-DF2": 1.82, "PBE0-D3(BJ)": 1.76}, "products": {"r²SCAN+rVV10": 0.56, "r²SCAN": 0.82, "rev-vdW-DF2": 0.77, "PBE0-D3(BJ)": 0.65}}, "barrier_eV": {"r²SCAN+rVV10": 2.17, "r²SCAN": 2.19, "rev-vdW-DF2": 2.09, "PBE0-D3(BJ)": 2.18}, "r²SCAN+rVV10": {"zero-point_energies_to_add_eV": {"before the top": 0.16, "top": 0.11, "products": 0.18}, "top's_imaginary_wavenumber_with_the_rest_of_the_film_held_per_cm": 356, "each_step's_start,_saddle_and_end_over_the_path's_start,_at_the_search's_settings,_eV": [[0.0, 2.13, 1.98], [1.98, 2.18, 1.46]], "bare_film": {"M's_neighbours_Å": "O 1.82, O 1.84, O 1.84, O 1.86, O 1.87", "X's_neighbours_Å": "Al 1.86, Al 1.87, Al 1.99, Al 2.21", "angles_at_X_from_M_degrees": [84, 123, 138], "distances_Å": {"M–X": 1.87}, "Bader_charges": {"M": 2.51, "X": -1.68}, "gap_at_Γ_eV": {"r²SCAN+rVV10": 4.51, "PBE0-D3(BJ)": 6.47}}, "before the top": {"distances_Å": {"M–X": 1.85, "M–Y": 3.3, "Y–H": 1.0, "X–H": 2.44}, "Bader_charges": {"M": 2.5, "X": -1.68, "Y": -1.38, "H": 0.64}, "Y's_neighbours_Å": "H 1.00, H 1.00, Al 1.91", "other_bonds_changed": {"made": {"Al–O(Y)": 1}}, "gap_at_Γ_eV": {"r²SCAN+rVV10": 4.48, "PBE0-D3(BJ)": 6.42}}, "top": {"distances_Å": {"M–X": 3.0, "M–Y": 1.85, "Y–H": 1.56, "X–H": 0.99}, "Bader_charges": {"M": 2.5, "X": -1.53, "Y": -1.42, "H": 0.62}, "gap_at_Γ_eV": {"r²SCAN+rVV10": 4.57, "PBE0-D3(BJ)": 6.54}}, "products": {"distances_Å": {"M–X": 3.07, "M–Y": 1.86, "Y–H": 3.25, "X–H": 0.98}, "Bader_charges": {"M": 2.51, "X": -1.49, "Y": -1.5, "H": 0.62}, "Y's_neighbours_Å": "H 0.98, Al 1.86, Al 1.87", "other_bonds_changed": {"made": {"Al–O(Y)": 1}}, "gap_at_Γ_eV": {"r²SCAN+rVV10": 4.5, "PBE0-D3(BJ)": 6.46}}, "atoms_about_M_at_the_top_Å": "Al(M) 0.00 0.00 0.00; O 1.09 1.16 0.82; O -1.29 -0.40 1.22; O -1.08 -0.91 -1.17; O(Y) 1.12 -1.39 0.48; O 0.79 0.80 -1.54; H(H) 1.37 -1.24 -1.05; H 1.90 -1.05 0.95; Al 2.19 1.31 -0.61; Al -2.38 -1.18 0.03; O(X) 1.51 -1.87 -1.80; Al -0.37 -1.87 -2.47; O 3.31 0.03 -0.81; O 0.25 -1.88 3.03; O 0.25 -0.70 -3.62; Al 1.17 -3.53 -0.80; O -0.02 -3.80 0.56; Al 3.36 -1.66 -1.25; Al 0.27 -3.45 2.29; O 0.06 -3.69 -2.25; O 2.97 -3.31 -0.56; O 4.10 -2.32 -2.78", "rates": {"25 °C": {"log10_prefactor_per_s": 13.7, "log10_rate_once_there_per_s": -23.0, "log10_rate_at_1_bar_per_s": -24.9, "its_range_over_the_methods": [-29.3, -24.9], "free_energy_of_reaction_eV": 1.21}, "400 °C": {"log10_prefactor_per_s": 13.6, "log10_rate_once_there_per_s": -2.7, "log10_rate_at_1_bar_per_s": -8.6, "its_range_over_the_methods": [-10.6, -8.6], "free_energy_of_reaction_eV": 1.88}, "900 °C": {"log10_prefactor_per_s": 13.6, "log10_rate_once_there_per_s": 4.3, "log10_rate_at_1_bar_per_s": -2.9, "its_range_over_the_methods": [-4.0, -2.9], "free_energy_of_reaction_eV": 2.75}}}}, {"cell": 2, "atoms_M_and_X": [26, 95], "chosen_for": "a low top and low products", "outcome": "The path has one saddle. The molecule rests on another atom than M, and the barrier includes its move from there, where it may split more easily. With the final settings and zero-point energies next to no barrier is left, so it has no rate. M and X stay bonded in the products.", "over_the_free_gas_and_the_bare_film_eV": {"before the top": {"r²SCAN+rVV10": -1.25, "r²SCAN": -1.0, "rev-vdW-DF2": -1.06, "PBE0-D3(BJ)": -1.1}, "top": {"r²SCAN+rVV10": -1.18, "r²SCAN": -0.94, "rev-vdW-DF2": -1.02, "PBE0-D3(BJ)": -1.03}, "products": {"r²SCAN+rVV10": -1.88, "r²SCAN": -1.63, "rev-vdW-DF2": -1.64, "PBE0-D3(BJ)": -1.74}}, "barrier_eV": {"r²SCAN+rVV10": 0.07, "r²SCAN": 0.07, "rev-vdW-DF2": 0.04, "PBE0-D3(BJ)": 0.08}, "r²SCAN+rVV10": {"zero-point_energies_to_add_eV": {"before the top": 0.1, "top": 0.01, "products": 0.14}, "top's_imaginary_wavenumber_with_the_rest_of_the_film_held_per_cm": 139, "bare_film": {"M's_neighbours_Å": "O 1.70, O 1.73, O 1.75, O 1.80", "X's_neighbours_Å": "Al 1.70, Al 1.72", "angles_at_X_from_M_degrees": [126], "distances_Å": {"M–X": 1.7}, "Bader_charges": {"M": 2.48, "X": -1.62}, "gap_at_Γ_eV": {"r²SCAN+rVV10": 4.51, "PBE0-D3(BJ)": 6.47}}, "before the top": {"distances_Å": {"M–X": 1.73, "M–Y": 2.89, "Y–H": 1.03, "X–H": 1.55}, "Bader_charges": {"M": 2.48, "X": -1.6, "Y": -1.4, "H": 0.68}, "Y's_neighbours_Å": "H 0.97, H 1.03, Al 2.03", "other_bonds_changed": {"made": {"Al–O(Y)": 1}}, "gap_at_Γ_eV": {"r²SCAN+rVV10": 4.67, "PBE0-D3(BJ)": 6.62}}, "top": {"distances_Å": {"M–X": 1.75, "M–Y": 2.77, "Y–H": 1.17, "X–H": 1.27}, "Bader_charges": {"M": 2.49, "X": -1.56, "Y": -1.42, "H": 0.65}, "other_bonds_changed": {"made": {"Al–O(Y)": 2}}, "gap_at_Γ_eV": {"r²SCAN+rVV10": 4.69, "PBE0-D3(BJ)": 6.63}}, "products": {"distances_Å": {"M–X": 1.88, "M–Y": 1.94, "Y–H": 2.41, "X–H": 0.98}, "Bader_charges": {"M": 2.52, "X": -1.51, "Y": -1.48, "H": 0.66}, "Y's_neighbours_Å": "H 0.97, Al 1.94, Al 2.03, Al 2.24", "other_bonds_changed": {"made": {"Al–O(Y)": 2}, "parted": {"Al–O": 1}}, "gap_at_Γ_eV": {"r²SCAN+rVV10": 4.7, "PBE0-D3(BJ)": 6.66}}, "atoms_about_M_at_the_top_Å": "Al(M) 0.00 0.00 0.00; O 0.04 1.72 0.01; O -1.32 -0.49 -1.00; O(X) 1.26 -1.16 -0.36; O -0.91 -0.57 1.40; H(H) 2.13 -0.23 -0.40; Al -1.97 -1.60 0.35; O(Y) 2.63 0.82 -0.27; O 1.21 0.86 2.51; O -0.83 -2.98 -0.08; Al 1.04 -2.94 -0.42; Al 2.61 1.76 1.76; H 3.59 0.72 -0.38; O 2.09 3.13 0.68; Al 2.54 2.78 -1.06; O 1.93 2.45 -2.65; O 3.08 -2.98 -0.04; O 4.23 1.09 1.73; O 4.28 2.68 -0.87", "rates": {"25 °C": {"free_energy_of_reaction_eV": -1.28}, "400 °C": {"free_energy_of_reaction_eV": -0.64}, "900 °C": {"free_energy_of_reaction_eV": 0.18}}}}, {"cell": 3, "atoms_M_and_X": [4, 50], "chosen_for": "a low top", "outcome": "The path has one saddle. With the rest of the film held, the reacting atoms have no unstable vibration at the top, so their softest stands in for it, and any rate is rougher. The products' lowest form is 0.23 eV under the path's own end.", "over_the_free_gas_and_the_bare_film_eV": {"before the top": {"r²SCAN+rVV10": -1.74, "r²SCAN": -1.52, "rev-vdW-DF2": -1.6, "PBE0-D3(BJ)": -1.64}, "top": {"r²SCAN+rVV10": -1.19, "r²SCAN": -0.99, "rev-vdW-DF2": -0.96, "PBE0-D3(BJ)": -1.13}, "products": {"r²SCAN+rVV10": -1.44, "r²SCAN": -1.24, "rev-vdW-DF2": -1.21, "PBE0-D3(BJ)": -1.39}}, "barrier_eV": {"r²SCAN+rVV10": 0.55, "r²SCAN": 0.53, "rev-vdW-DF2": 0.64, "PBE0-D3(BJ)": 0.5}, "r²SCAN+rVV10": {"zero-point_energies_to_add_eV": {"before the top": 0.12, "top": 0.02, "products": 0.15}, "bare_film": {"M's_neighbours_Å": "O 1.77, O 1.80, O 1.84, O 1.92, O 2.09", "X's_neighbours_Å": "Al 1.86, Al 1.87, Al 1.92", "angles_at_X_from_M_degrees": [124, 127], "distances_Å": {"M–X": 1.92}, "Bader_charges": {"M": 2.51, "X": -1.66}, "gap_at_Γ_eV": {"r²SCAN+rVV10": 4.63, "PBE0-D3(BJ)": 6.62}}, "before the top": {"distances_Å": {"M–X": 1.95, "M–Y": 1.93, "Y–H": 0.97, "X–H": 2.4}, "Bader_charges": {"M": 2.53, "X": -1.66, "Y": -1.36, "H": 0.65}, "Y's_neighbours_Å": "H 0.97, H 1.01, Al 1.93", "gap_at_Γ_eV": {"r²SCAN+rVV10": 4.64, "PBE0-D3(BJ)": 6.62}}, "top": {"distances_Å": {"M–X": 2.78, "M–Y": 1.81, "Y–H": 1.24, "X–H": 1.18}, "Bader_charges": {"M": 2.51, "X": -1.56, "Y": -1.4, "H": 0.64}, "gap_at_Γ_eV": {"r²SCAN+rVV10": 4.76, "PBE0-D3(BJ)": 6.71}}, "products": {"distances_Å": {"M–X": 2.61, "M–Y": 1.86, "Y–H": 3.13, "X–H": 1.01}, "Bader_charges": {"M": 2.52, "X": -1.54, "Y": -1.52, "H": 0.65}, "Y's_neighbours_Å": "H 0.99, Al 1.83, Al 1.86", "other_bonds_changed": {"made": {"Al–O(Y)": 1, "Al–O": 1}, "parted": {"Al–O": 1}}, "gap_at_Γ_eV": {"r²SCAN+rVV10": 4.79, "PBE0-D3(BJ)": 6.78}}, "atoms_about_M_at_the_top_Å": "Al(M) 0.00 0.00 0.00; O 0.62 -0.59 1.56; O(Y) -0.38 1.71 0.48; O -0.67 -1.69 -0.13; O 1.39 0.25 -1.20; O -1.03 0.41 -1.60; H(H) -1.52 1.39 0.86; H 0.19 2.20 1.11; Si 0.39 0.68 -2.46; Al -0.63 -1.95 1.70; O(X) -2.40 0.69 1.21; O -2.34 -2.21 1.99; Al -3.92 0.32 0.33; O -0.97 0.47 3.82; Al -2.38 1.10 3.00; O 1.73 3.36 1.80; O -4.39 -1.40 0.65; O -2.67 2.79 3.01; O -3.59 -0.34 3.34; O -4.41 2.15 -0.14; O -5.26 0.81 1.47", "rates": {"25 °C": {"log10_prefactor_per_s": 14.1, "log10_rate_once_there_per_s": 4.9, "log10_rate_at_1_bar_per_s": 4.9, "its_range_over_the_methods": [3.3, 5.6], "free_energy_of_reaction_eV": -0.83}, "400 °C": {"log10_prefactor_per_s": 13.3, "log10_rate_once_there_per_s": 9.2, "log10_rate_at_1_bar_per_s": 9.2, "its_range_over_the_methods": [8.5, 9.5], "free_energy_of_reaction_eV": -0.16}, "900 °C": {"log10_prefactor_per_s": 13.0, "log10_rate_once_there_per_s": 10.7, "log10_rate_at_1_bar_per_s": 9.7, "its_range_over_the_methods": [8.7, 9.7], "free_energy_of_reaction_eV": 0.7}}}, "doubts": ["Some of these results are doubtful; see the notes after them."], "notes_on_the_results": {"doubts": ["The path's own end is only 0.01 eV under its top, so the way on to the products' lowest form may pass higher."]}}, {"cell": 3, "atoms_M_and_X": [13, 51], "chosen_for": "being typical", "outcome": "The path has one saddle. The barrier counts from another minimum of the molecule's, which lies 0.39 eV under the path's start. The molecule rests on another atom than M, and the barrier includes its move from there, where it may split more easily. M and X stay bonded in the products.", "over_the_free_gas_and_the_bare_film_eV": {"before the top": {"r²SCAN+rVV10": -0.54, "r²SCAN": -0.32, "rev-vdW-DF2": -0.2, "PBE0-D3(BJ)": -0.52}, "top": {"r²SCAN+rVV10": 1.58, "r²SCAN": 1.83, "rev-vdW-DF2": 1.71, "PBE0-D3(BJ)": 1.71}, "products": {"r²SCAN+rVV10": -0.04, "r²SCAN": 0.22, "rev-vdW-DF2": 0.1, "PBE0-D3(BJ)": 0.09}}, "barrier_eV": {"r²SCAN+rVV10": 2.12, "r²SCAN": 2.15, "rev-vdW-DF2": 1.92, "PBE0-D3(BJ)": 2.22}, "r²SCAN+rVV10": {"zero-point_energies_to_add_eV": {"before the top": 0.14, "top": 0.06, "products": 0.12}, "top's_imaginary_wavenumber_with_the_rest_of_the_film_held_per_cm": 26, "bare_film": {"M's_neighbours_Å": "O 1.72, O 1.74, O 1.81, O 1.87", "X's_neighbours_Å": "Al 1.77, Al 1.80, Al 1.81", "angles_at_X_from_M_degrees": [110, 115], "distances_Å": {"M–X": 1.81}, "Bader_charges": {"M": 2.49, "X": -1.66}, "gap_at_Γ_eV": {"r²SCAN+rVV10": 4.63, "PBE0-D3(BJ)": 6.62}}, "before the top": {"distances_Å": {"M–X": 1.82, "M–Y": 4.48, "Y–H": 0.97, "X–H": 3.91}, "Bader_charges": {"M": 2.49, "X": -1.66, "Y": -1.39, "H": 0.66}, "Y's_neighbours_Å": "H 0.97, H 1.00, Al 1.87", "other_bonds_changed": {"made": {"Al–O(Y)": 1}, "parted": {"Al–O": 1}}, "gap_at_Γ_eV": {"r²SCAN+rVV10": 4.55, "PBE0-D3(BJ)": 6.51}}, "top": {"distances_Å": {"M–X": 2.04, "M–Y": 2.02, "Y–H": 1.42, "X–H": 1.08}, "Bader_charges": {"M": 2.5, "X": -1.56, "Y": -1.45, "H": 0.63}, "other_bonds_changed": {"made": {"Al–O(Y)": 1}, "parted": {"Al–O": 1}}, "gap_at_Γ_eV": {"r²SCAN+rVV10": 4.51, "PBE0-D3(BJ)": 6.45}}, "products": {"distances_Å": {"M–X": 1.87, "M–Y": 1.93, "Y–H": 2.54, "X–H": 0.98}, "Bader_charges": {"M": 2.51, "X": -1.5, "Y": -1.5, "H": 0.66}, "Y's_neighbours_Å": "H 0.98, Al 1.86, Al 1.93", "other_bonds_changed": {"made": {"Al–O": 7, "Al–O(Y)": 1}, "parted": {"Al–O(X)": 1, "Al–O": 3}}, "gap_at_Γ_eV": {"r²SCAN+rVV10": 4.71, "PBE0-D3(BJ)": 6.66}}, "atoms_about_M_at_the_top_Å": "Al(M) 0.00 0.00 0.00; O 0.72 0.88 1.28; O -0.31 0.42 -1.64; O -1.73 -0.28 0.73; H(H) 0.88 -1.53 -0.95; O(Y) 1.75 -0.41 -0.94; O(X) 0.11 -2.01 -0.36; Si 2.04 0.18 1.87; H 2.68 -0.51 -0.68; O 2.11 -1.36 1.40; Al 1.27 0.32 -2.60; O -2.11 -1.38 -1.65; Al 1.62 -2.71 0.49; Al -1.10 -2.80 -1.54; O 1.29 -1.35 -3.29; O 2.87 1.21 -2.45; O 1.95 -3.34 -1.25; O -2.01 -4.06 -0.88; Al 1.43 -3.36 -3.06", "rates": {"25 °C": {"log10_prefactor_per_s": 13.9, "log10_rate_once_there_per_s": -22.0, "log10_rate_at_1_bar_per_s": -22.9, "its_range_over_the_methods": [-27.1, -22.9], "free_energy_of_reaction_eV": 0.53}, "400 °C": {"log10_prefactor_per_s": 13.3, "log10_rate_once_there_per_s": -2.6, "log10_rate_at_1_bar_per_s": -7.8, "its_range_over_the_methods": [-9.7, -7.8], "free_energy_of_reaction_eV": 1.16}, "900 °C": {"log10_prefactor_per_s": 13.2, "log10_rate_once_there_per_s": 4.0, "log10_rate_at_1_bar_per_s": -2.5, "its_range_over_the_methods": [-3.6, -2.5], "free_energy_of_reaction_eV": 1.97}}}}], "run_times": ["r²SCAN+rVV10 relaxation of the film alone, in VASP, 3 runs (112 atoms): 148 to 223 s each on 16 vCPUs (AMD EPYC).", "a search for the reaction's paths with the learned potential PET-MAD and D3(BJ), 3 runs (115 atoms): 5,814 to 10,169 s each on 8 vCPUs (AMD EPYC).", "r²SCAN+rVV10 search for the saddle and its two sides, in VASP, with the learned potential PET-MAD choosing the steps, 5 runs (115 atoms): 880 to 2,803 s each on 16 vCPUs (AMD EPYC, Intel Xeon).", "r²SCAN+rVV10 relaxation of the products, in VASP, with the learned potential PET-MAD choosing the steps, 5 runs (115 atoms): 127 to 479 s each on 16 vCPUs (AMD EPYC, Intel Xeon).", "single points in r²SCAN+rVV10, then rev-vdW-DF2, then r²SCAN, then PBE0-D3(BJ), in VASP, 18 runs (3 to 115 atoms): 158 to 1,693 s each on 16 vCPUs (AMD EPYC, Intel Xeon).", "r²SCAN+rVV10 vibrations of the reacting atoms, by finite differences, in VASP, 20 runs (112 to 115 atoms): 482 to 1,821 s each on 16 vCPUs (AMD EPYC, Intel Xeon).", "r²SCAN+rVV10 single points with no spin, opposed spins and as a triplet, in VASP, 10 runs (115 atoms): 495 to 5,437 s each on 16 vCPUs (AMD EPYC, Intel Xeon).", "r²SCAN+rVV10 relaxation of the film once the gas is taken out, in VASP, with the learned potential PET-MAD choosing the steps, 5 runs (112 atoms): 221 to 372 s each on 16 vCPUs (AMD EPYC).", "r²SCAN+rVV10 relaxation and vibrations of the free gas, in VASP (3 atoms): 507 s on 16 vCPUs (Intel Xeon)."]}